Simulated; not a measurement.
{"material": "amorphous Hf₅₂Si₂₅Zr₂₃ oxide", "family": "amorphous high-κ oxides", "design": {"base": "Hf", "second": "Si", "second_percent": 25, "third": "Zr", "third_percent": 23, "fourth": null, "fourth_percent": 0, "nitrogen": 0}, "nominal_atomic_percent": {"Hf": 17.33, "O": 66.67, "Si": 8.33, "Zr": 7.67}, "method": "The learned potential PET-MAD-S 1.6 cooled 6 melts of about 100 atoms (starting temperature 4000 to 4500 K) at 88 to 99 K/ps, with its pressure corrected to DFT's, to 45% of their starting temperature, and then to 300 K in a few ps. r²SCAN+rVV10 then relaxed each glass's atoms and volume at 0 K. Springs kept the hot anions from pairing. So fast a quench leaves more disorder than a real glass has, and the composition may really crystallise or unmix. VASP then calculated the cells in r²SCAN+rVV10 at one k-point, without spin. A cell counts as relaxed if no force is over 0.15 eV/Å. A learned potential proposes how the ions follow a strain or a field, and directions in which it slides are pinned. That can leave one cell's modulus a fifth too high. The moduli are Voigt's averages, an upper bound. Neighbours are counted within 1.32 times the cation's usual distance to its three nearest anions, and their means are over the cations. The mean bond length averages each kind of bond's median. The formation energy is from the elements' crystals and molecules, whose runs had their own cutoff and k-meshes, with no correction. The electrons' responses are plain r²SCAN's. The spectrum is of independent electrons on a finer mesh, with the empty bands raised by HSE06's shift. Tauc's line is fitted where α is 30,000 to 200,000 per cm, and no gap is given where it ends well below the cells' lowest transitions. The index is at 633 nm, from ε∞ in a finite field, with that spectrum's dispersion.", "check_against_measurements": {"summary": "Against measurements on dense films and bulk glasses of oxides and oxynitrides, this method's mean error, and its root-mean-square error in a change, were: density 1% low and 5% (45 cases); Young's modulus 18% low and 21% (29 cases); index 1% high and 3% (34 cases); dielectric constant κ 3% low and 37% (76 cases); Tauc gap 13% low and 23% (31 cases, and 1 with no value). Over amorphous materials of all sorts, they were 1% high and 2% for 50 bond lengths, and 1% high and 13% for 53 coordination numbers. No formation energy or thermal conductivity was compared.", "properties": {"density": {"bar": "met", "least_change_taken_as_resolved": "12%"}, "Young's modulus": {"bar": "missed, with an error in a change of 21% (23% among films), against a bar of 11% and 64% for predicting no change", "least_change_taken_as_resolved": "26%"}, "refractive index": {"bar": "missed, with an error in a change of 4.1% among films, against a bar of 3.5% and 19% for predicting no change", "least_change_taken_as_resolved": "7%"}, "dielectric constant κ": {"bar": "missed, with an error in a change of 37% (45% among films), against a bar of 15% and 90% for predicting no change", "least_change_taken_as_resolved": "57%"}, "Tauc gap": {"bar": "missed, with an error in a change of 23%, against a bar of 9% and 39% for predicting no change", "least_change_taken_as_resolved": "26%"}, "mean bond length": {"bar": "missed, with an error in a change of 2.7% among films, against a bar of 2% and 22% for predicting no change", "least_change_taken_as_resolved": "4%"}, "mean coordination number": {"bar": "missed, with an error in a change of 13% (15% among films), against a bar of 10% and 69% for predicting no change", "least_change_taken_as_resolved": "17%"}}}, "density_g_per_cm3": {"mean": 6.748, "standard_error": 0.1, "cells": 6}, "youngs_modulus_gpa": {"mean": 117.753, "standard_error": 3.966, "cells": 6}, "refractive_index": {"mean": 1.966, "standard_error": 0.013, "cells": 4}, "static_dielectric_constant": {"mean": 15.1, "standard_error": 0.667, "cells": 4}, "tauc_gap_ev": {"mean": 5.331, "standard_error": 0.044, "cells": 4}, "mean_coordination": {"mean": 5.82, "standard_error": 0.07, "cells": 6}, "mean_bond_length_angstrom": {"mean": 2.034, "standard_error": 0.003, "cells": 6}, "formation_energy_ev_per_atom": {"mean": -3.498, "standard_error": 0.008, "cells": 6}, "reuss_lower_bound_on_youngs_modulus_gpa": 82.533, "neighbours": {"Hf": {"O": {"number": 6.346, "median_distance_angstrom": 2.108}}, "O": {"Hf": {"number": 1.65, "median_distance_angstrom": 2.108}, "Si": {"number": 0.51, "median_distance_angstrom": 1.636}, "Zr": {"number": 0.75, "median_distance_angstrom": 2.14}}, "Si": {"O": {"number": 4.08, "median_distance_angstrom": 1.636}}, "Zr": {"O": {"number": 6.522, "median_distance_angstrom": 2.14}}}, "spectrum": {"note": "Near and below the gap it includes the defect states that so fast a quench leaves.", "photon_energy_ev": [4.3, 4.8, 5.3, 5.8, 6.3, 6.8, 7.3, 7.8, 8.3], "epsilon_2": [0.0, 0.0, 0.013, 0.226, 0.848, 1.846, 3.005, 3.911, 4.42]}, "notes_on_the_results": {"remarks": ["HSE06's highest filled and lowest empty levels at Γ, which may be a defect's, lie 5.09, 5.53, 5.42, 5.30 eV apart in the cells. It puts the six levels on each side of the gap 1.16 eV further apart, on average, than r²SCAN does.", "Tauc's line is fitted to the cells' mean r²SCAN spectrum of independent electrons, raised by that much, where α is 30,000 to 200,000 cm⁻¹. α first reaches 10,000 cm⁻¹ at 5.60 eV and 100,000 cm⁻¹ at 6.25 eV.", "The cells' own indices are 1.952, 1.936, 1.982, 1.992, and those cells' mean density is 6.682 g/cm³."]}, "run_times": ["melt and quench on the learned potential PET-MAD-S 1.6 (with VASP's single points, to correct its pressure), 6 runs (99 to 102 atoms): 7,285 to 7,891 s each on 4 vCPUs (AMD EPYC).", "r²SCAN+rVV10 relaxation in VASP, 6 runs (99 to 102 atoms): 333 to 674 s each on 16 vCPUs (AMD EPYC).", "r²SCAN response to a field in VASP, 4 runs (99 to 102 atoms): 1,675 to 2,453 s each on 16 vCPUs (AMD EPYC).", "r²SCAN+rVV10 force constants in VASP, 4 runs (99 to 102 atoms): 459 to 985 s each on 16 vCPUs (AMD EPYC, Intel Xeon).", "r²SCAN+rVV10 elastic constants in VASP, 6 runs (99 to 102 atoms): 785 to 1,317 s each on 16 vCPUs (AMD EPYC, Intel Xeon).", "HSE06 levels in VASP, 4 runs (99 to 102 atoms): 171 to 337 s each on 16 vCPUs (AMD EPYC, Intel Xeon).", "r²SCAN optical spectrum in VASP, 4 runs (99 to 102 atoms): 677 to 1,122 s each on 16 vCPUs (AMD EPYC, Intel Xeon)."]}